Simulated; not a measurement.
{"material": "Pm-3m LaSn₃(100) on Cmcm VB(010)", "family": "joints between two conductors", "design": {"substrate": "VB", "film": "LaSn3", "fit": 1}, "method": "One abrupt interface between two stoichiometric slabs in vacuum, at 0 K, with the film strained to the substrate. Indices are on the axes of each space group's standard setting. Each crystal was relaxed beforehand in r²SCAN+rVV10 in VASP. The learned potential PET-MAD ranked its faces and endings, and with D3 chose the arrangement, and but for magnetic metals and some other magnets set the film's thinning and inner displacements and each slab's far face, which DFT holds as they are. r²SCAN+rVV10 in our DFT code (PAW, 480 eV, dipole correction) relaxed up to 6 Å on each side of the interface, and the same atoms of each slab alone, for up to three pairs of endings. The values are those of the pair with the highest work of separation less the cost of its two cuts, which is the potential's less what the bare slabs gain in DFT.", "check_against_measurements": {"summary": "The works were compared with published values for 30 pairs. The 6 pairs of solid elements, whose values rest on estimated surface energies, were 0.27 J/m² off (root mean square), but the 24 of a metal on a carbide, nitride or boride, mostly measured as liquid drops and then raised by 28% (the median by which the solid metals' calculated surface energies exceed their liquids' measured surface tensions), were 1.3 J/m² too high on average, and their differences hardly beat predicting none (1.15 against 1.26 J/m²). The work functions of 41 faces, nearly all of elements, were 0.31 eV off, and 0.11 eV too low on average. Works between other compounds, and the distance, are unchecked. About a fifth of the library was added after this comparison: most of its magnets, ordered alloys and semimetals, every crystal of over 24 atoms, and those with Pr, Nd or a noble gas.", "properties": {"work of separation": {"bar": "missed, with an error in a change of 1.18 J/m², against a bar of 0.45 and 1.44 for predicting no change", "least_change_taken_as_resolved": "1.45 J/m²"}, "contact potential": {"bar": "missed, with an error in a change of 0.41 eV, against a bar of 0.30 and 0.82 for predicting no change", "least_change_taken_as_resolved": "0.45 eV"}}}, "warnings": ["Nothing tests how far the two crystals would react in time, or whether this interface could be grown. Other faces, endings or oxygen contents can give very different values."], "substrate": {"formula": "VB", "space_group": "Cmcm", "lattice_lengths_A": [3.031, 7.999, 2.955], "face": "(010)", "cells_in_the_ending": 1, "outer_planes_before_relaxing": "V, B at 0.7 Å, B at 1.7 Å, V at 2.4 Å", "on_the_relaxed_bare_face": "each element's outermost atom lies at a depth of 0.0 Å for V and 0.6 Å for B", "bare_work_function_eV": 3.97}, "film": {"formula": "LaSn3", "space_group": "Pm-3m", "lattice_lengths_A": [4.781, 4.781, 4.781], "face": "(100)", "cells_in_the_ending": 1, "outer_planes_before_relaxing": "Sn₂, LaSn at 2.4 Å", "on_the_relaxed_bare_face": "each element's outermost atom lies at a depth of 0.0 Å for Sn and 2.7 Å for La", "note": "The lattice lengths are the unstrained crystal's, and the bare levels the strained film's.", "bare_work_function_eV": 4.53}, "fit": "2 cells of LaSn₃(100) on 5 of VB(010), with [01-1] along [10-2], in 44.8 Å² and 84 atoms; the film is strained by +0.2% and −2.3% in the plane and +1.3% along its normal", "values": {"work_of_separation_J_per_m2": 3.56, "shortest_distance_across_A": 2.64, "contact_potential_eV": 0.56}, "standard_errors": {}, "definitions": {"work_of_separation_J_per_m2": "The energy to part the interface into two relaxed slabs, with the film still strained.", "shortest_distance_across_A": "The shortest distance between an atom of the substrate and one of the film.", "contact_potential_eV": "The film's work function less the substrate's, on the bare faces that join."}, "search": ["the learned potential PET-MAD, with D3's dispersion, relaxed 32 placings of 4 pairs of endings, and has a work of separation of 3.52 J/m² for this one", "VB ends, before relaxing and in one cell of its face, in V, B at 0.7 Å, B at 1.7 Å, V at 2.4 Å", "LaSn₃ ends, before relaxing and in one cell of its face, in Sn₂, LaSn at 2.4 Å"], "other_endings": ["in the same DFT with LaSn₃ ending in LaSn, Sn₂ at 2.4 Å, which ranks 0.78 J/m² behind: contact potential −0.60 eV and work of separation 2.76 J/m², with a bare work function of 3.38 eV for LaSn₃ and Sn–B nearest across (its joined cell's furthest atom, of Sn, moved 1.02 Å)", "in the same DFT with VB ending in B, V at 0.7 Å, V at 2.3 Å, B at 3.0 Å and LaSn₃ ending in LaSn, Sn₂ at 2.4 Å, which ranks 1.44 J/m² behind: contact potential −1.98 eV and work of separation 2.43 J/m², with a bare work function of 5.36 eV for VB, a bare work function of 3.38 eV for LaSn₃ and Sn–B nearest across (its joined cell's furthest atom, of Sn, moved 0.37 Å)"], "bonding": "shortest distance across 2.64 Å (Sn–B, the film's atom first); contacts within 1.17 times their covalent radii and 0.7 Å of both atoms' shortest: Sn–V 35.7 per nm² at 2.73–3.01 Å", "structure": {"cell_A": [[-5.91, 3.031, 0.0], [-2.955, -6.062, 0.0], [0.0, 0.0, 38.4]], "symbols": "V B B V V B B V V B B V V B B V V B B V V B B V V B B V V B B V V B B V V B B V V B B V V B B V V B B V V B B V V B B V La Sn Sn Sn La Sn Sn Sn La Sn Sn Sn La Sn Sn Sn La Sn Sn Sn La Sn Sn Sn", "substrate_atoms": 60, "positions_from_the_learned_potential_A": [[-3.69, -3.03, 7.15], [-5.17, -1.52, 7.72], [-3.69, -1.52, 8.72], [-5.17, 0.0, 9.4], [-3.69, -1.51, 11.04], [-5.17, -3.03, 11.71], [-3.69, -3.03, 12.71], [-5.17, -1.51, 13.38], [-3.69, -3.03, 15.02], [-5.17, -1.52, 15.7], [-3.69, -1.52, 16.65], [-5.16, -0.02, 17.35], [-3.69, -0.0, 7.15], [-5.17, 1.51, 7.72], [-3.69, 1.52, 8.72], [-8.13, -3.03, 9.4], [-3.69, 1.52, 11.04], [-5.17, 0.0, 11.71], [-3.69, 0.0, 12.71], [-5.17, 1.52, 13.38], [-3.69, -0.0, 15.02], [-5.17, 1.51, 15.7], [-3.7, 1.52, 16.68], [-8.14, -3.04, 17.34], [-6.65, -0.0, 7.15], [-2.22, -1.52, 7.72], [-0.74, -1.52, 8.72], [-2.22, 0.0, 9.4], [-0.74, -1.51, 11.04], [-2.22, -3.03, 11.71], [-6.65, 0.0, 12.71], [-2.22, -1.52, 13.38], [-6.65, -0.0, 15.02], [-2.21, -1.52, 15.71], [-6.65, 1.5, 16.65], [-2.2, 0.01, 17.35], [-0.74, -0.0, 7.15], [-5.17, -4.55, 7.72], [-3.69, -4.55, 8.72], [-5.17, -3.03, 9.4], [-3.69, -4.55, 11.04], [-2.22, 0.0, 11.71], [-0.74, 0.0, 12.71], [-5.17, -4.54, 13.38], [-0.74, 0.0, 15.03], [-5.17, -4.54, 15.7], [-3.69, -4.53, 16.65], [-5.18, -3.01, 17.35], [-6.65, -3.03, 7.15], [-8.13, -1.52, 7.72], [-6.65, -1.52, 8.72], [-2.22, -3.03, 9.4], [-6.65, -1.51, 11.04], [-8.13, -3.03, 11.71], [-6.65, -3.03, 12.71], [-8.13, -1.51, 13.38], [-6.65, -3.03, 15.02], [-2.22, -4.54, 15.71], [-6.66, -1.51, 16.65], [-2.21, -3.03, 17.42], [-2.23, -3.03, 31.23], [-0.75, -0.01, 31.25], [-2.95, -0.76, 28.95], [-5.91, 0.76, 28.95], [-2.21, -3.03, 26.6], [-0.74, -0.0, 26.6], [-2.95, -0.76, 24.17], [-5.91, 0.75, 24.17], [-2.22, -3.03, 21.74], [-0.73, -0.01, 22.02], [-3.64, -1.26, 19.29], [-6.39, 1.47, 19.3], [-3.7, 1.51, 31.23], [-5.18, -1.52, 31.25], [-7.38, -2.27, 28.95], [-4.43, -3.79, 28.95], [-3.69, 1.51, 26.6], [-5.17, -1.52, 26.6], [-7.38, -2.28, 24.17], [-4.43, -3.79, 24.17], [-3.69, 1.51, 21.73], [-5.17, -1.52, 22.01], [-6.7, -1.77, 19.3], [-3.95, -4.5, 19.3]], "relaxed_positions_A": [[-3.69, -3.03, 7.15], [-5.17, -1.52, 7.72], [-3.69, -1.52, 8.72], [-5.17, 0.0, 9.4], [-3.69, -1.51, 11.04], [-5.17, -3.03, 11.71], [-3.69, -3.03, 12.71], [-5.17, -1.52, 13.39], [-3.69, -3.03, 15.04], [-5.17, -1.52, 15.72], [-3.69, -1.53, 16.67], [-5.15, -0.01, 17.39], [-3.69, 0.0, 7.15], [-5.17, 1.51, 7.72], [-3.69, 1.52, 8.72], [-8.13, -3.03, 9.4], [-3.69, 1.52, 11.04], [-5.17, 0.0, 11.71], [-3.69, 0.0, 12.71], [-5.17, 1.52, 13.39], [-3.69, -0.0, 15.04], [-5.17, 1.51, 15.72], [-3.69, 1.52, 16.7], [-8.14, -3.05, 17.39], [-6.65, 0.0, 7.15], [-2.22, -1.52, 7.72], [-0.74, -1.52, 8.72], [-2.22, 0.0, 9.4], [-0.74, -1.51, 11.04], [-2.22, -3.03, 11.71], [-6.65, 0.0, 12.71], [-2.22, -1.52, 13.39], [-6.65, 0.0, 15.04], [-2.22, -1.52, 15.73], [-6.65, 1.5, 16.67], [-2.2, 0.02, 17.39], [-0.74, 0.0, 7.15], [-5.17, -4.55, 7.72], [-3.69, -4.55, 8.72], [-5.17, -3.03, 9.4], [-3.69, -4.55, 11.04], [-2.22, 0.0, 11.71], [-0.74, 0.0, 12.71], [-5.17, -4.55, 13.39], [-0.74, -0.0, 15.04], [-5.17, -4.54, 15.72], [-3.69, -4.54, 16.67], [-5.19, -3.02, 17.39], [-6.65, -3.03, 7.15], [-8.13, -1.52, 7.72], [-6.65, -1.52, 8.72], [-2.22, -3.03, 9.4], [-6.65, -1.51, 11.04], [-8.13, -3.03, 11.71], [-6.65, -3.03, 12.71], [-8.13, -1.52, 13.39], [-6.65, -3.03, 15.04], [-2.22, -4.54, 15.73], [-6.65, -1.5, 16.67], [-2.22, -3.03, 17.44], [-2.23, -3.03, 31.26], [-0.75, -0.0, 31.27], [-2.95, -0.75, 28.97], [-5.91, 0.76, 28.97], [-2.22, -3.03, 26.62], [-0.74, -0.0, 26.62], [-2.95, -0.76, 24.2], [-5.91, 0.76, 24.2], [-2.22, -3.03, 21.84], [-0.74, -0.0, 22.09], [-3.64, -1.3, 19.3], [-6.43, 1.47, 19.3], [-3.7, 1.52, 31.26], [-5.18, -1.52, 31.27], [-7.38, -2.27, 28.97], [-4.43, -3.78, 28.97], [-3.69, 1.51, 26.62], [-5.17, -1.52, 26.62], [-7.39, -2.28, 24.2], [-4.43, -3.79, 24.2], [-3.69, 1.52, 21.31], [-5.17, -1.52, 22.08], [-6.7, -1.74, 19.3], [-3.91, -4.5, 19.3]], "largest_force_eV_per_A": 0.055}, "run_times": ["structure search with the learned potential PET-MAD and D3 (84 atoms): 162 s on 16 vCPUs (Intel Xeon).", "r²SCAN+rVV10 relaxation of a slab in our DFT code, 7 runs (24 to 84 atoms): 55 to 602 s each on 16 vCPUs (AMD EPYC, Intel Xeon).", "r²SCAN+rVV10 single point of a slab in our DFT code, 7 runs (24 to 84 atoms): 20 to 333 s each on 16 vCPUs (AMD EPYC, Intel Xeon)."]}